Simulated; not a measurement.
{"formula": "BiO(NO3)", "space_group": "Pcca", "property": "refractive index and optical absorption", "method": {"name": "r²SCAN+rVV10 by independent particles, moved to HSE06's gap, without excitons, local fields, phonons or spin–orbit coupling", "program": "dft", "known_error": "In our tests on 54 crystals with direct gaps over 1.2 eV, it missed the refractive index measured below the gap by 3% on average, while Abbe numbers were about a quarter too high, and absorption near the edge was often only half the measured."}, "notes": ["Local fields would lower the index and the absorption most for light polarised perpendicular to its layers. In our tests on four layered semiconductors, that index less the one within the layers was 0.2 to 0.6 too high, so a large birefringence may be half the real one, and a small one many times too small or of the wrong sign. If p, d or f levels of Bi form a band edge, spin–orbit coupling mixes them, which can brighten a weak or forbidden transition, though not one that parity forbids.", "The onsets share the error of HSE06's gap. In our tests on 56 compounds of Tl, Pb or Bi, HSE06 without spin–orbit coupling missed the measured gap by 0.5 eV on average, and was usually too wide.", "Coordinates of k are in the reciprocal axes of the conventional cell.", "The remaining notes are on the crystal's structure and ground state.", "Without spin–orbit coupling, a wide gap in r²SCAN+rVV10 of an oxide of Bi is typically within about 10% of the measured edge of absorption.", "With spin–orbit coupling a gap in r²SCAN+rVV10 is usually too narrow, so it needn't be nearer the real one than the gap without."], "caution": "Some of these results are doubtful; see the notes after them.", "values": {"refractive_index_at_long_wavelengths": 2.12, "electronic_permittivity": 4.49, "refractive_index_at_589_nm": 2.19, "refractive_index_at_589_nm_by_polarisation": {"along a": 2.14, "along b": 2.28, "along c": 2.15}, "birefringence_at_long_wavelengths": 0.117, "birefringence_at_589_nm": 0.131, "abbe_number": 22, "onset_of_direct_absorption_at_1_per_μm_eV": 4.25, "onset_above_band_gap_eV": 0.16, "onset_of_direct_absorption_at_10_per_μm_eV": 4.52, "direct_absorption_at_589_nm_per_μm": 0, "efficiency_of_an_ideal_solar_cell_0.5_μm_thick_by_direct_absorption_percent": 0.0}, "structure": {"cell": {"a": 5.63, "b": 9.223, "c": 5.646}, "sites": [["Bi", "4c", 0, 0.1321, 0.25], ["N", "4c", 0, 0.6366, 0.25], ["O", "4c", 0, 0.5067, 0.25], ["O", "4d", 0.25, 0, 0.0141], ["O", "8f", 0.1351, 0.2896, 0.8878]], "relaxed_in": "r²SCAN+rVV10", "starting_structure": "a guess, made by putting other elements into another crystal's structure, and relaxing or resizing it with learned potentials"}, "ground_state": {"method": "r²SCAN+rVV10", "program": "dft", "energy_above_hull_meV_per_atom": 0, "magnetic_order": "none"}, "notes_on_the_results": {"notes": ["Every transition is moved up by 1.01 eV, which makes the least direct gap 4.13 eV, as in HSE06. The band gap in HSE06 is 4.09 eV, and without phonons nothing is absorbed between the two.", "The transition across r²SCAN+rVV10's least direct gap, at a point near k = (0.02, 0.5, 0.14), is weak: its Kane energy 2|p|²/m is 0.05 eV, as a mean over polarisations (0.00 along a, 0.14 along b and 0.00 along c). The first transition at that point whose mean Kane energy is 1 eV or more lies 0.84 eV higher.", "The polarisations' onsets lie close together: their spread, from where one reaches 1 per μm to where all do, is 0.07 eV.", "Up to 11 eV, the mean ε₂, smoothed, has peaks of 6.3 at 5.7 eV, 6.8 at 6.8 eV and 5.2 at 8.7 eV.", "Spin–orbit coupling, which is left out, narrows the least direct gap by 0.68 eV, and may move the onsets by as much."]}, "run_times": {"this_property": ["HSE06 single point with band energies, 2 runs (24 atoms, 18 k-points): 18 s (bands at 1 k-point) and 32 s (bands at 8 k-points) on 16 vCPUs (AMD EPYC).", "r²SCAN+rVV10 single point with independent-particle optics, 2 runs (24 atoms, 75 k-points): 33 s (1 k-point for the optics, 37 empty bands) and 6.2 min (66 empty bands) on 4 vCPUs (AMD EPYC).", "Together these used 40 vCPU-minutes."]}}